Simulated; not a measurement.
{"material": "Pt₃Sn(111) on CaSnO₃(001) (orthorhombic perovskite structure)", "family": "metal films on oxides and halides", "design": {"metal": "Pt3Sn(111)", "substrate": "CaSnO3(001)"}, "interface": "Pt₃Sn(111) on CaSnO₃(001) (orthorhombic perovskite structure)", "metal_structure": "L1₂", "model": "A clean film on a clean face, at 0 K. It is strained to a common cell with at least six of its atoms to a layer, and never to a smaller one or a multiple of that, even where the two lattices match, so it usually meets the face at many different sites. The work of adhesion is the work to part them, or twice the metal's surface energy if that is less. The contact angle follows from it by the Young–Dupré equation.", "method": "r²SCAN+rVV10 with PAW at 450 eV, in the DFT code. The learned potential PET-MAD searched for the face's reconstruction and the film's placing, and DFT relaxed the lowest that it found, with the ceramic's lower half held and the film's outer layers rigid. There is no dipole correction. Each material's crystal and surface energy, and an insulator's band edges, were calculated once beforehand, and aren't among this design's timed runs.", "check_against_measurements": {"summary": "The work of adhesion was compared with published wetting, mostly read at second hand (Harding 1970, Ogino 1973, Li 1992, Gladkikh 2015, and others). Nearly all is of liquid drops, whose works were divided by 0.78, the median ratio of the liquids' measured tensions to the calculated surface energies. On 46 pairs, changes were 0.73 J/m² off, against 0.84 for predicting none, but changes of substrate alone were no better than predicting none, and Fe, Co and Ni on silica came out about 1 J/m² too low. So the least change is supported only for a change of metal. A single contact angle, fitted to all pairs, does better, at 0.60. Pairs that reacted in the laboratory were left out, though some are allowed here, such as Ti on MgO. The angle was not scored, and the height and the barrier are unchecked. Three pairs that were found later, on Y₂O₃ and BaTiO₃, were missed by 0.4 to 0.6 J/m², and leave those figures nearly as they are. Only 16 of the listed crystals were compared, so the rest are unchecked, as are films of Sb, Bi and compounds.", "properties": {"work of adhesion": {"bar": "missed, with an error in a change of 0.73 J/m² where at most 0.45 was allowed, and 73% of signs right where 80% were needed", "least_change_taken_as_resolved": "0.8 J/m²"}}, "failed": {"a work of adhesion's change between two substrates": "an error in a change of 0.68 J/m², against a bar of 0.45 and 0.60 for predicting no change"}}, "warnings": ["To fit the cell, the film is strained by over 7% in one direction, far more than a thick film would hold. The work to part is that strained film's, while the metal's surface energy, which sets the contact angle and caps the work of adhesion, is the unstrained one.", "The film is perfectly ordered, and none of its elements is let gather at a face. Its contact angle is only formal."], "caution": "Some of these results are doubtful; see the notes after them.", "work_of_adhesion_J_per_m2": 1.37, "work_to_part_J_per_m2": 1.37, "work_to_part_before_sides_relax_J_per_m2": 2.41, "work_to_part_by_PET_MAD_J_per_m2": 0.99, "given_back_as_sides_relax_J_per_m2": {"film": 0.37, "ceramic": 0.67}, "contact_angle_degrees": 102, "metal_surface_energy_J_per_m2": 1.71, "ceramic_surface_energy_mean_of_both_faces_J_per_m2": 1.63, "first_layer_above_highest_ceramic_atom_angstrom": 1.79, "first_layer_to_nearest_ceramic_atom": {"Pt–O": {"least_angstrom": 2.04, "mean_angstrom": 2.9, "film_atoms": 15, "film_atoms_near_the_least": 5, "near_means_within_angstrom": 0.35}, "Pt–Ca": {"least_angstrom": 3.17, "mean_angstrom": 3.49, "film_atoms": 15, "film_atoms_near_the_least": 8, "near_means_within_angstrom": 0.35}, "Pt–Sn": {"least_angstrom": 2.73, "mean_angstrom": 3.46, "film_atoms": 15, "film_atoms_near_the_least": 5, "near_means_within_angstrom": 0.35}, "Sn–O": {"least_angstrom": 2.01, "mean_angstrom": 2.28, "film_atoms": 5, "film_atoms_near_the_least": 4, "near_means_within_angstrom": 0.35}, "Sn–Ca": {"least_angstrom": 3.24, "mean_angstrom": 3.47, "film_atoms": 5, "film_atoms_near_the_least": 3, "near_means_within_angstrom": 0.35}, "Sn–Sn": {"least_angstrom": 2.91, "mean_angstrom": 3.32, "film_atoms": 5, "film_atoms_near_the_least": 1, "near_means_within_angstrom": 0.35}}, "in_the_top_angstrom_of_a_cell_of_the_bare_face": "3 O, 2 Ca and 2 Sn", "area_angstrom2": 133.9, "film_principal_strains": [0.0433, -0.0784], "angle_as_laid_between_film_shortest_in_plane_bond_and_face_shortest_repeat_degrees": 0.0, "k_mesh": [5, 1, 1], "electron_barrier_with_HSE06_edges_eV": 1.33, "ceramic_HSE06_gap_on_its_mesh_eV": 4.28, "barrier_range_over_the_middle_atoms_eV": 0.65, "barrier_definition": "The bulk's HSE06 conduction edge, lined up on the electrostatic potential at the slab's middle atoms, less the slab's r²SCAN+rVV10 Fermi level. The range is the span of those atoms' line-ups. That span is between single sites of a thin, relaxed slab, and isn't the mean's error. In 173 test designs the innermost atoms alone moved the mean by at most about 0.25 eV.", "bulk_HSE06_and_r2SCAN_edges_seconds_on_16_CPUs": 194, "crystals": ["CaSnO₃ is indexed in Pnma, with a = 5.670 Å, b = 7.870 Å, c = 5.498 Å, as DFT relaxed it. It started from the Crystallography Open Database's entry 9015404, which PET-MAD relaxed first.", "Pt₃Sn is indexed in Pm-3m, with a = 4.010 Å, as DFT relaxed it. It started from the Crystallography Open Database's entry 1523555, which PET-MAD relaxed first."], "structure_relaxed_by_PET_MAD": {"cell_angstrom": [[5.67, 0.0, 0.0], [0.0, 23.61, 0.0], [0.0, 0.0, 30.247]], "elements": ["O", "O", "O", "O", "O", "O", "O", "O", "O", "Ca", "Ca", "Ca", "Sn", "Sn", "Sn", "Sn", "Sn", "Sn", "Ca", "Ca", "Ca", "O", "O", "O", "O", "O", "O", "O", "O", "O", "O", "O", "O", "O", "O", "O", "O", "O", "O", "Ca", "Ca", "Ca", "Sn", "Sn", "Sn", "Sn", "Sn", "Sn", "Ca", "Ca", "Ca", "O", "O", "O", "O", "O", "O", "O", "O", "O", "O", "O", "O", "O", "O", "O", "O", "O", "O", "Ca", "Ca", "Ca", "Sn", "Sn", "Sn", "Sn", "Sn", "Sn", "Ca", "Ca", "Ca", "O", "O", "O", "O", "O", "O", "O", "O", "O", "O", "O", "O", "O", "O", "O", "O", "O", "O", "Ca", "Ca", "Ca", "Sn", "Sn", "Sn", "Sn", "Sn", "Sn", "Ca", "Ca", "Ca", "O", "O", "O", "O", "O", "O", "O", "O", "O", "Pt", "Pt", "Pt", "Pt", "Pt", "Pt", "Pt", "Pt", "Pt", "Pt", "Pt", "Pt", "Pt", "Pt", "Pt", "Sn", "Sn", "Sn", "Sn", "Sn", "Pt", "Pt", "Pt", "Pt", "Pt", "Pt", "Pt", "Pt", "Pt", "Pt", "Pt", "Pt", "Pt", "Pt", "Pt", "Sn", "Sn", "Sn", "Sn", "Sn", "Pt", "Pt", "Pt", "Pt", "Pt", "Pt", "Pt", "Pt", "Pt", "Pt", "Pt", "Pt", "Pt", "Pt", "Pt", "Sn", "Sn", "Sn", "Sn", "Sn", "Pt", "Pt", "Pt", "Pt", "Pt", "Pt", "Pt", "Pt", "Pt", "Pt", "Pt", "Pt", "Pt", "Pt", "Pt", "Sn", "Sn", "Sn", "Sn", "Sn"], "positions_angstrom": [[4.706, 3.852, 5.5], [4.706, 11.722, 5.5], [4.706, 19.592, 5.5], [4.706, 0.076, 5.5], [4.706, 7.945, 5.5], [4.706, 15.815, 5.5], [2.537, 5.898, 5.722], [2.537, 13.768, 5.722], [2.537, 21.638, 5.722], [0.12, 1.964, 6.239], [0.12, 9.834, 6.239], [0.12, 17.704, 6.239], [3.008, 23.524, 6.45], [3.008, 7.784, 6.45], [3.008, 15.654, 6.45], [3.008, 4.014, 6.45], [3.008, 11.884, 6.45], [3.008, 19.754, 6.45], [0.145, 5.899, 5.983], [0.145, 13.769, 5.983], [0.145, 21.639, 5.983], [2.511, 1.964, 6.548], [2.511, 9.834, 6.548], [2.511, 17.704, 6.548], [1.186, 4.284, 7.424], [1.186, 12.154, 7.424], [1.186, 20.024, 7.424], [1.186, 7.514, 7.425], [1.186, 15.384, 7.425], [1.186, 23.254, 7.425], [3.879, 4.288, 8.237], [3.879, 12.158, 8.237], [3.879, 20.028, 8.237], [3.878, 7.512, 8.238], [3.878, 15.382, 8.238], [3.878, 23.252, 8.238], [5.418, 1.965, 8.521], [5.418, 9.835, 8.521], [5.418, 17.705, 8.521], [2.519, 5.899, 9.153], [2.519, 13.769, 9.153], [2.519, 21.639, 9.153], [0.018, 0.006, 9.113], [0.018, 7.876, 9.113], [0.018, 15.745, 9.113], [0.017, 3.926, 9.112], [0.017, 11.796, 9.112], [0.017, 19.665, 9.112], [3.108, 1.966, 9.19], [3.108, 9.836, 9.19], [3.108, 17.706, 9.19], [0.235, 5.901, 9.661], [0.235, 13.771, 9.661], [0.235, 21.64, 9.661], [1.697, 3.507, 10.229], [1.697, 11.377, 10.229], [1.697, 19.247, 10.229], [1.697, 0.428, 10.229], [1.697, 8.298, 10.229], [1.697, 16.167, 10.229], [4.572, 3.521, 10.841], [4.542, 11.346, 10.818], [4.578, 19.285, 10.846], [4.567, 0.402, 10.842], [4.581, 8.282, 10.86], [4.557, 16.178, 10.805], [3.082, 5.894, 11.383], [3.063, 13.771, 11.384], [3.08, 21.644, 11.365], [0.318, 1.952, 11.797], [0.297, 9.853, 11.862], [0.334, 17.709, 11.754], [2.852, -0.018, 11.911], [2.88, 7.861, 11.918], [2.868, 15.761, 11.889], [2.865, 3.92, 11.927], [2.855, 11.785, 11.91], [2.863, 19.695, 11.909], [5.423, 5.838, 11.945], [5.404, 13.796, 11.941], [5.427, 21.646, 11.964], [2.63, 1.947, 12.437], [2.631, 9.815, 12.531], [2.632, 17.734, 12.42], [1.164, 4.327, 13.016], [1.099, 12.196, 12.932], [1.188, 20.143, 13.05], [1.172, 7.409, 12.991], [1.15, 15.35, 12.939], [1.158, 23.178, 13.048], [4.06, 4.321, 13.612], [4.052, 12.267, 13.551], [4.029, 20.107, 13.635], [4.026, 7.419, 13.669], [4.069, 15.36, 13.546], [4.015, 23.176, 13.625], [5.439, 1.907, 14.056], [5.438, 9.802, 14.248], [5.456, 17.776, 13.99], [2.652, 5.784, 14.739], [2.607, 13.856, 14.493], [2.605, 21.643, 14.686], [0.025, 23.618, 14.761], [0.126, 7.799, 14.667], [0.068, 15.872, 14.642], [0.069, 3.805, 14.714], [0.033, 11.83, 14.668], [0.06, 19.644, 14.73], [3.15, 1.797, 14.617], [3.105, 9.733, 14.779], [3.186, 17.87, 14.587], [5.975, 5.752, 15.349], [6.031, 13.91, 15.199], [5.917, 21.619, 15.349], [1.959, 3.485, 15.499], [1.946, 11.611, 15.387], [1.897, 19.435, 15.586], [1.884, 0.189, 15.595], [1.907, 7.967, 15.69], [1.978, 16.174, 15.364], [6.216, 9.858, 18.036], [9.166, 5.198, 17.771], [4.602, 23.934, 17.346], [10.338, 19.289, 17.412], [9.195, 14.315, 17.496], [10.472, 11.94, 17.188], [7.728, 7.542, 17.748], [4.932, 26.544, 17.281], [8.784, 21.626, 17.857], [4.927, 16.629, 17.181], [9.077, 9.899, 18.096], [6.203, 5.401, 17.584], [7.4, 24.054, 17.636], [7.611, 19.13, 17.618], [6.202, 14.186, 17.398], [7.713, 12.052, 17.352], [10.418, 7.661, 17.487], [7.697, 26.634, 17.514], [5.96, 21.605, 17.53], [7.731, 16.513, 17.38], [7.591, 11.538, 20.005], [6.228, 6.448, 20.099], [9.589, 25.402, 19.917], [7.251, 20.69, 20.09], [4.699, 16.119, 19.971], [6.107, 13.776, 19.958], [10.429, 8.794, 20.157], [7.932, 4.126, 20.079], [5.5, 23.008, 19.988], [8.741, 18.321, 19.982], [4.801, 11.454, 20.003], [9.035, 6.558, 20.097], [6.749, 25.355, 20.023], [10.113, 20.577, 20.123], [7.542, 15.985, 20.04], [9.063, 13.744, 20.057], [7.543, 8.874, 20.158], [5.116, 4.1, 19.908], [8.385, 23.083, 20.066], [5.953, 18.372, 19.733], [5.335, 12.766, 22.432], [8.737, 8.044, 22.432], [6.469, 26.932, 22.432], [9.871, 22.21, 22.432], [7.603, 17.488, 22.432], [7.036, 10.405, 22.432], [10.438, 5.683, 22.432], [8.17, 24.571, 22.432], [5.902, 19.849, 22.432], [9.304, 15.127, 22.432], [8.17, 12.766, 22.432], [5.902, 8.044, 22.432], [9.304, 26.932, 22.432], [7.036, 22.21, 22.432], [10.438, 17.488, 22.432], [9.871, 10.405, 22.432], [7.603, 5.683, 22.432], [5.335, 24.571, 22.432], [8.737, 19.849, 22.432], [6.469, 15.127, 22.432], [5.713, 9.618, 24.747], [9.115, 4.896, 24.747], [6.847, 23.784, 24.747], [10.249, 19.062, 24.747], [7.981, 14.34, 24.747], [9.682, 11.979, 24.747], [7.414, 7.257, 24.747], [5.146, 26.145, 24.747], [8.548, 21.423, 24.747], [6.28, 16.701, 24.747], [8.548, 9.618, 24.747], [6.28, 4.896, 24.747], [9.682, 23.784, 24.747], [7.414, 19.062, 24.747], [5.146, 14.34, 24.747], [6.847, 11.979, 24.747], [10.249, 7.257, 24.747], [7.981, 26.145, 24.747], [5.713, 21.423, 24.747], [9.115, 16.701, 24.747]]}, "structure_relaxed_by_DFT": {"cell_angstrom": [[5.67, 0.0, 0.0], [0.0, 23.61, 0.0], [0.0, 0.0, 30.247]], "elements": ["O", "O", "O", "O", "O", "O", "O", "O", "O", "Ca", "Ca", "Ca", "Sn", "Sn", "Sn", "Sn", "Sn", "Sn", "Ca", "Ca", "Ca", "O", "O", "O", "O", "O", "O", "O", "O", "O", "O", "O", "O", "O", "O", "O", "O", "O", "O", "Ca", "Ca", "Ca", "Sn", "Sn", "Sn", "Sn", "Sn", "Sn", "Ca", "Ca", "Ca", "O", "O", "O", "O", "O", "O", "O", "O", "O", "O", "O", "O", "O", "O", "O", "O", "O", "O", "Ca", "Ca", "Ca", "Sn", "Sn", "Sn", "Sn", "Sn", "Sn", "Ca", "Ca", "Ca", "O", "O", "O", "O", "O", "O", "O", "O", "O", "O", "O", "O", "O", "O", "O", "O", "O", "O", "Ca", "Ca", "Ca", "Sn", "Sn", "Sn", "Sn", "Sn", "Sn", "Ca", "Ca", "Ca", "O", "O", "O", "O", "O", "O", "O", "O", "O", "Pt", "Pt", "Pt", "Pt", "Pt", "Pt", "Pt", "Pt", "Pt", "Pt", "Pt", "Pt", "Pt", "Pt", "Pt", "Sn", "Sn", "Sn", "Sn", "Sn", "Pt", "Pt", "Pt", "Pt", "Pt", "Pt", "Pt", "Pt", "Pt", "Pt", "Pt", "Pt", "Pt", "Pt", "Pt", "Sn", "Sn", "Sn", "Sn", "Sn", "Pt", "Pt", "Pt", "Pt", "Pt", "Pt", "Pt", "Pt", "Pt", "Pt", "Pt", "Pt", "Pt", "Pt", "Pt", "Sn", "Sn", "Sn", "Sn", "Sn", "Pt", "Pt", "Pt", "Pt", "Pt", "Pt", "Pt", "Pt", "Pt", "Pt", "Pt", "Pt", "Pt", "Pt", "Pt", "Sn", "Sn", "Sn", "Sn", "Sn"], "positions_angstrom": [[4.706, 3.852, 5.5], [4.706, 11.722, 5.5], [4.706, 19.592, 5.5], [4.706, 0.076, 5.5], [4.706, 7.945, 5.5], [4.706, 15.815, 5.5], [2.537, 5.898, 5.722], [2.537, 13.768, 5.722], [2.537, 21.638, 5.722], [0.12, 1.964, 6.239], [0.12, 9.834, 6.239], [0.12, 17.704, 6.239], [3.008, 23.524, 6.45], [3.008, 7.784, 6.45], [3.008, 15.654, 6.45], [3.008, 4.014, 6.45], [3.008, 11.884, 6.45], [3.008, 19.754, 6.45], [0.145, 5.899, 5.983], [0.145, 13.769, 5.983], [0.145, 21.639, 5.983], [2.511, 1.964, 6.548], [2.511, 9.834, 6.548], [2.511, 17.704, 6.548], [1.186, 4.284, 7.424], [1.186, 12.154, 7.424], [1.186, 20.024, 7.424], [1.186, 7.514, 7.425], [1.186, 15.384, 7.425], [1.186, 23.254, 7.425], [3.879, 4.288, 8.237], [3.879, 12.158, 8.237], [3.879, 20.028, 8.237], [3.878, 7.512, 8.238], [3.878, 15.382, 8.238], [3.878, 23.252, 8.238], [5.418, 1.965, 8.521], [5.418, 9.835, 8.521], [5.418, 17.705, 8.521], [2.519, 5.899, 9.153], [2.519, 13.769, 9.153], [2.519, 21.639, 9.153], [0.018, 0.006, 9.113], [0.018, 7.876, 9.113], [0.018, 15.745, 9.113], [0.017, 3.926, 9.112], [0.017, 11.796, 9.112], [0.017, 19.665, 9.112], [3.108, 1.966, 9.19], [3.108, 9.836, 9.19], [3.108, 17.706, 9.19], [0.235, 5.901, 9.661], [0.235, 13.771, 9.661], [0.235, 21.64, 9.661], [1.697, 3.507, 10.229], [1.697, 11.377, 10.229], [1.697, 19.247, 10.229], [1.697, 0.428, 10.229], [1.697, 8.298, 10.229], [1.697, 16.167, 10.229], [4.556, 3.504, 10.813], [4.541, 11.348, 10.807], [4.566, 19.28, 10.828], [4.566, 0.405, 10.831], [4.577, 8.3, 10.842], [4.556, 16.195, 10.788], [3.089, 5.905, 11.365], [3.083, 13.78, 11.36], [3.089, 21.65, 11.341], [0.331, 1.97, 11.773], [0.305, 9.862, 11.865], [0.344, 17.719, 11.735], [2.849, -0.013, 11.896], [2.885, 7.868, 11.918], [2.878, 15.767, 11.876], [2.876, 3.931, 11.917], [2.863, 11.799, 11.902], [2.856, 19.706, 11.893], [5.424, 5.881, 11.976], [5.404, 13.801, 11.945], [5.412, 21.662, 11.962], [2.632, 1.954, 12.412], [2.637, 9.832, 12.508], [2.633, 17.74, 12.392], [1.17, 4.338, 12.967], [1.118, 12.222, 12.901], [1.165, 20.14, 12.99], [1.195, 7.436, 13.034], [1.163, 15.354, 12.899], [1.155, 23.183, 13.006], [4.093, 4.365, 13.564], [4.068, 12.301, 13.528], [4.005, 20.122, 13.605], [4.057, 7.431, 13.612], [4.082, 15.355, 13.513], [3.997, 23.175, 13.596], [5.426, 1.919, 14.003], [5.457, 9.852, 14.208], [5.444, 17.776, 13.948], [2.665, 5.807, 14.687], [2.612, 13.875, 14.468], [2.582, 21.659, 14.686], [0.007, 23.64, 14.725], [0.126, 7.839, 14.72], [0.082, 15.879, 14.608], [0.089, 3.806, 14.689], [0.05, 11.86, 14.661], [0.038, 19.648, 14.691], [3.157, 1.766, 14.58], [3.128, 9.739, 14.742], [3.192, 17.904, 14.546], [6.043, 5.735, 15.334], [6.046, 13.926, 15.161], [5.883, 21.634, 15.286], [1.993, 3.455, 15.399], [1.974, 11.629, 15.341], [1.875, 19.452, 15.508], [1.844, 0.212, 15.555], [1.978, 7.991, 15.714], [1.982, 16.22, 15.302], [6.275, 9.926, 18.014], [9.221, 5.233, 17.726], [4.489, 23.951, 17.305], [10.253, 19.293, 17.358], [9.223, 14.344, 17.458], [10.523, 12.029, 17.24], [7.713, 7.576, 17.776], [4.971, 26.529, 17.24], [8.687, 21.636, 17.832], [4.914, 16.657, 17.136], [9.144, 9.924, 18.092], [6.294, 5.377, 17.544], [7.267, 24.098, 17.591], [7.517, 19.197, 17.536], [6.254, 14.263, 17.405], [7.767, 12.075, 17.302], [10.451, 7.66, 17.44], [7.793, 26.639, 17.408], [5.855, 21.629, 17.458], [7.773, 16.589, 17.304], [7.48, 11.556, 20.001], [6.327, 6.413, 20.04], [9.636, 25.388, 19.962], [7.16, 20.716, 20.024], [4.51, 16.147, 19.945], [5.98, 13.809, 19.95], [10.498, 8.76, 20.117], [7.98, 4.072, 20.049], [5.454, 23.011, 19.931], [8.592, 18.36, 19.888], [4.727, 11.46, 20.002], [9.13, 6.495, 20.103], [6.79, 25.32, 20.008], [10.047, 20.572, 20.082], [7.37, 16.036, 19.913], [8.924, 13.767, 20.013], [7.604, 8.861, 20.152], [5.148, 4.088, 19.825], [8.36, 23.079, 20.028], [5.843, 18.369, 19.672], [5.393, 12.707, 22.404], [8.795, 7.985, 22.404], [6.527, 26.872, 22.404], [9.929, 22.151, 22.404], [7.661, 17.429, 22.404], [7.094, 10.346, 22.404], [10.496, 5.624, 22.404], [8.228, 24.512, 22.404], [5.96, 19.79, 22.404], [9.362, 15.068, 22.404], [8.228, 12.707, 22.404], [5.96, 7.985, 22.404], [9.362, 26.872, 22.404], [7.094, 22.151, 22.404], [10.496, 17.429, 22.404], [9.929, 10.346, 22.404], [7.661, 5.624, 22.404], [5.393, 24.512, 22.404], [8.795, 19.79, 22.404], [6.527, 15.068, 22.404], [5.771, 9.559, 24.719], [9.173, 4.837, 24.719], [6.905, 23.724, 24.719], [10.307, 19.003, 24.719], [8.039, 14.281, 24.719], [9.74, 11.92, 24.719], [7.472, 7.198, 24.719], [5.204, 26.086, 24.719], [8.606, 21.364, 24.719], [6.338, 16.642, 24.719], [8.606, 9.559, 24.719], [6.338, 4.837, 24.719], [9.74, 23.724, 24.719], [7.472, 19.003, 24.719], [5.204, 14.281, 24.719], [6.905, 11.92, 24.719], [10.307, 7.198, 24.719], [8.039, 26.086, 24.719], [5.771, 21.364, 24.719], [9.173, 16.642, 24.719]]}, "notes_on_the_results": {"warnings": ["The first layer's atoms have moved sideways against one another by 1.0 Å in rms, so that layer has turned or rearranged under the rest of the film, and the results are for that structure. In PET-MAD this placing takes 0.99 J/m² to part, against a median of 0.87 for all 16."]}, "run_times": ["search of a film's placings with PET-MAD (200 atoms): 269 s on 16 vCPUs (AMD EPYC).", "r²SCAN+rVV10 relaxation of a slab, 5 runs (80 to 200 atoms): 159 to 1,734 s each on 16 vCPUs (AMD EPYC, Intel Xeon).", "r²SCAN+rVV10 levels of a slab (200 atoms): 218 s on 16 vCPUs (AMD EPYC)."]}